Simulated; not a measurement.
{"formula": "RbSnClF2", "space_group": "Cm", "property": "orbital make-up of the electronic states", "method": {"name": "r²SCAN+rVV10, with Löwdin's projections of the states", "program": "our DFT code", "known_error": "In our tests on 61 crystals, our DFT code and VASP agreed within 0.05 eV on a centre and 1 point on a share nine times in ten, but another choice of orbitals often changes a share by 10 to 60% of itself, and typically moves a centre by 0.1 eV, or by 0.3 for an early metal's d and 0.7 for a metal's p."}, "notes": ["Our DFT code projects the states on free atoms' orbitals, made orthogonal by Löwdin's method, and our own script averages over energy, so counts and shares are approximate.", "A shell's centre is the mean energy of the middle 80% of its filled states, over all its element's atoms, and its marks are the means around their 10% and 90% points. Its count includes its share of the bonds, so a formally empty shell has one too.", "What a shell has below the lowest energy that is counted, as in the 2s bands of N, O and F, is left out, so its count can be short.", "Energies are from the valence-band top, and states are counted down to −12 eV, or −17 for Rb 4p and Sn 5s. A shell may have gaps between its marks, so its centre is a mean and needn't be a level. Weight in a distant band can pull a mark far out, and the centre too.", "The shares of the highest filled and the lowest empty state are means over any states that are degenerate with them. Those within 0.3 eV can differ, since a flatter band nearby can outweigh that state.", "The rest of the states lies in shells that aren't named, such as most elements' outer s, or in no orbital, as between the atoms. Most metals' empty p shells aren't projected on, so their neighbours' counts and shares take in part of that weight.", "These states are calculated without spin–orbit coupling, which would split Rb 4p and Sn 5p.", "The remaining notes are on the crystal's structure and ground state.", "The gap of a halide in r²SCAN+rVV10 is typically 25 to 35% too narrow, by our tests."], "caution": "The crystal's structure or ground state is in some doubt; see the notes after the results.", "structure": {"cell": {"a": 6.671, "b": 6.633, "c": 5.882, "beta": 108.81}, "sites": [["Rb", "2a", 0, 0, 0], ["Sn", "2a", 0.4144, 0, 0.6223], ["Cl", "2a", 0.5151, 0, 0.0935], ["F", "4b", 0.1506, 0.2814, 0.7023]], "relaxed_in": "r²SCAN+rVV10", "starting_structure": "a calculated one, made by putting other elements into a structure from the Materials Project or the Crystallography Open Database and relaxing it with the learned potential PET-OMat"}, "values": {"filled_shells": {"Rb 4p": {"electrons_per_atom": 6.0, "centre_eV": -9.36, "lower_mark_eV": -9.4, "upper_mark_eV": -9.3}, "Sn 5s": {"electrons_per_atom": 1.7, "centre_eV": -3.56, "lower_mark_eV": -7.0, "upper_mark_eV": -0.3}, "Sn 5p": {"electrons_per_atom": 1.0, "centre_eV": -2.93, "lower_mark_eV": -5.2, "upper_mark_eV": -0.3}, "Cl 3p": {"electrons_per_atom": 5.6, "centre_eV": -2.14, "lower_mark_eV": -3.6, "upper_mark_eV": -1.4}, "F 2p": {"electrons_per_atom": 5.7, "centre_eV": -3.72, "lower_mark_eV": -5.6, "upper_mark_eV": -2.5}}, "shares_within_0.3_eV_of_the_valence_band_top_percent": {"Sn 5s": 40, "F 2p": 23, "Sn 5p": 21, "Cl 3p": 14, "the rest": 2}, "shares_within_0.3_eV_of_the_conduction_band_bottom_percent": {"Sn 5p": 72, "Cl 3p": 6, "F 2p": 5, "Sn 5s": 2, "the rest": 16}, "shares_of_the_highest_filled_state_percent": {"Sn 5s": 40, "Sn 5p": 29, "F 2p": 21, "Cl 3p": 8, "the rest": 2}, "shares_of_the_lowest_empty_state_percent": {"Sn 5p": 70, "F 2p": 5, "Cl 3p": 5, "Sn 5s": 1, "the rest": 19}}, "ground_state": {"method": "r²SCAN+rVV10", "program": "our DFT code", "energy_above_hull_meV_per_atom": 53, "magnetic_order": "none"}, "notes_on_the_results": {"notes": ["The highest energy at which Rb 4p holds most of the states is −9.28 eV, and the next band begins 1.85 eV above that.", "The remaining notes are on the crystal's structure and ground state.", "The crystal's relaxation moved far from the starting structure."]}, "run_times": {"this_property": ["Our DFT code, r²SCAN+rVV10 single point with density of states (5 atoms, 180 k-points, 1,440-point k-mesh for the density of states): 21 s on 16 vCPUs (Intel Xeon)."]}}